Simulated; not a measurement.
{"formula": "Cu3Au2Al", "space_group": "Cmmm", "property": "Bader charges", "method": {"name": "r²SCAN, with Bader's analysis of the density", "program": "our DFT code", "known_error": "In our tests on over 100 crystals, our DFT code's and VASP's mean charges of an element differed by 0.01 e in the median, and by about 0.3 e at most, in perchlorates, where our DFT code's match a calculation with all the electrons."}, "notes": ["Sites are numbered by element in the order of the structure's list, and are given only where an element's atoms differ by 0.05 e or more.", "A Bader charge is not an oxidation state: in a salt it's usually smaller, and in an alloy it also counts how the atoms share the space.", "Our own script averages the atoms' charges, and gives any maximum of the density on a bond between two like atoms of a non-metal or metalloid to those atoms.", "Electrons between the atoms, as in an electride, count as an atom's unless the density has a maximum there.", "The values leave out spin–orbit coupling."], "structure": {"cell": {"a": 3.993, "b": 12.014, "c": 7.018}, "sites": [["Cu", "4k", 0, 0, 0.2526], ["Cu", "8n", 0, 0.3257, 0.2654], ["Au", "2b", 0.5, 0, 0], ["Au", "2c", 0.5, 0, 0.5], ["Au", "4i", 0, 0.166, 0], ["Al", "4j", 0, 0.1607, 0.5]], "relaxed_in": "r²SCAN", "starting_structure": "a calculated one from the Alexandria database"}, "values": {"mean_charges_e": {"Cu": -0.12, "Au": -0.56, "Al": 1.48}, "charges_of_unlike_sites_e": {"Cu1": 0.06, "Cu2": -0.21, "Au1": -0.34, "Au2": -1.15, "Au3": -0.38}, "mean_basin_volumes_Å3": {"Cu": 12.9, "Au": 18.7, "Al": 8.2}}, "ground_state": {"method": "r²SCAN", "program": "our DFT code", "energy_above_hull_meV_per_atom": 52, "magnetic_order": "none"}, "notes_on_the_results": {"notes": ["The remaining notes are on the crystal's structure and ground state.", "The crystal's relaxation began in space group C2/m with 12 atoms in the primitive cell, and ended within 0.03 Å of the higher symmetry of space group Cmmm."]}, "run_times": {"this_property": ["Our DFT code, r²SCAN single point with Bader charges (12 atoms, 540 k-points): 13 s on 16 vCPUs (AMD EPYC)."]}}